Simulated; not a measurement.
{"formula": "Li3Tb2YSe6", "space_group": "C2/m", "property": "Bader charges", "method": {"name": "r²SCAN, with Bader's analysis of the density", "program": "our DFT code", "known_error": "In our tests on ten compounds of lanthanides with 4f in the core, our DFT code's charge on the lanthanide was 0.03 to 0.08 e higher than VASP's, and no other element's differed by more."}, "notes": ["A Bader charge is not an oxidation state: in a salt it's usually smaller, and in an alloy it also counts how the atoms share the space.", "Our own script averages the atoms' charges, and gives any maximum of the density on a bond between two like atoms of a non-metal or metalloid to those atoms.", "The remaining notes are on the crystal's structure and ground state.", "Tb is calculated as trivalent, with its 4f electrons held in the core, so their moment and levels are left out. Its PAW file is pslibrary's, regenerated with an added f projector that was set by agreement with VASP.", "The gap in r²SCAN is typically 20 to 30% too narrow, by our tests."], "structure": {"cell": {"a": 7.051, "b": 12.211, "c": 6.906, "beta": 109.9}, "sites": [["Li", "2a", 0, 0, 0], ["Li", "4g", 0, 0.3337, 0], ["Tb", "4h", 0, 0.1667, 0.5], ["Y", "2d", 0, 0.5, 0.5], ["Se", "4i", 0.2513, 0, 0.7519], ["Se", "8j", 0.2496, 0.1663, 0.2479]], "relaxed_in": "r²SCAN", "starting_structure": "a calculated one from the Alexandria database"}, "values": {"mean_charges_e": {"Li": 0.91, "Tb": 1.88, "Y": 1.96, "Se": -1.41}, "mean_basin_volumes_Å3": {"Li": 4.1, "Tb": 16.6, "Y": 14.9, "Se": 36.5}}, "ground_state": {"method": "r²SCAN", "program": "our DFT code", "energy_above_hull_meV_per_atom": 0, "magnetic_order_without_4f_moments": "none"}, "run_times": {"this_property": ["Our DFT code, r²SCAN single point with Bader charges (12 atoms, 135 k-points): 15 s on 4 vCPUs (AMD EPYC)."]}}